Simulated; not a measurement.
{"formula": "BaPdAsO6", "space_group": "P312", "property": "relaxed structure and formation energy", "method": {"name": "r²SCAN", "program": "dft", "known_error": "On oxides and halides in our tests, it missed measured formation enthalpies by 0.07 eV per atom and volumes by 1% on average. Its competing phases and elements may have used any of our builds. Put on one zero, their energies agreed within 0.13 meV per atom in nine of ten, but about one magnetic run in fifty ended in another state."}, "notes": ["A learned potential took the relaxation's first steps, and DFT finished it. No distortion of lower symmetry was looked for, except any that an order of spins or orbitals brings, so the crystal may be unstable against one.", "The hull is built from a list of measured and predicted phases of these elements, in the same method. Most of those were relaxed by a learned potential and then loosely by DFT, which in a few left the potential's cell as it was.", "In our tests the cohesive energies of 22 transition metals missed by 0.4 eV per atom on average, and a compound carries its elements' errors in proportion.", "Our list of phases has no other structure of this formula, so none was compared.", "Without a U, r²SCAN can turn an insulating oxide or halide with moments into a metal.", "r²SCAN can give a metal moments that are too large, or that the real one lacks, and can choose the wrong order."], "caution": "Some of these results are doubtful; see the notes after them.", "values": {"formation_energy_eV_per_atom": -1.434, "energy_above_hull_meV_per_atom": 111, "cohesive_energy_eV_per_atom": 4.33, "band_gap_eV": 0.0, "states_at_fermi_level_per_eV_per_atom": 0.25, "unenhanced_sommerfeld_coefficient_mJ_per_K2_per_mol_of_atoms": 0.58, "density_g_per_cm3": 5.32, "volume_Å3_per_atom": 14.37, "magnetic_order": "ferromagnetic", "kind_of_order_is_decided_in_this_method": false, "net_moment_μB_per_formula_unit": 1.0, "dimensions_of_bonding": 3, "is_polar": false, "nearest_neighbours_Å": {"As–O": 1.84, "Pd–O": 1.97, "Ba–O": 2.68}, "neighbours": {"Ba": "6 O at 2.68 Å [BaO₆ octahedron, angles 77 to 105°]", "Pd": "6 O at 1.97 Å [PdO₆ octahedron, angles 77 to 98°]", "As": "6 O at 1.84 Å [AsO₆ octahedron, angles 83 to 98°]", "O": "1 As at 1.84 Å, 1 Pd at 1.97 Å (As–O–Pd 100°) and 1 Ba at 2.68 Å"}, "lowest_mixture_of_other_formulas": [{"formula": "Ba2As2O7", "space_group": "P-1", "share_of_atoms": 0.611, "formation_energy_eV_per_atom": -2.28, "structure_is_from": "the Materials Project"}, {"formula": "PdO2", "space_group": "Pnnm", "share_of_atoms": 0.333, "formation_energy_eV_per_atom": -0.449, "structure_is_by_analogy": true}, {"formula": "O2", "space_group": "C2/m", "share_of_atoms": 0.056, "formation_energy_eV_per_atom": -0.028, "structure_is_from": "the Materials Project"}], "energy_above_that_mixture_meV_per_atom": 111}, "structure": {"cell": {"a": 5.057, "c": 5.841}, "sites": [["Ba", "1a", 0, 0, 0], ["Pd", "1d", "1/3", "2/3", 0.5], ["As", "1f", "2/3", "1/3", 0.5], ["O", "6l", 0.3905, 0.0204, 0.6817]], "relaxed_in": "r²SCAN", "before_relaxation": {"source": "a calculated one from the Alexandria database", "space_group": "P312", "cell": {"a": 5.152, "c": 5.873}, "sites": [["Ba", "1a", 0, 0, 0], ["Pd", "1d", "1/3", "2/3", 0.5], ["As", "1f", "2/3", "1/3", 0.5], ["O", "6l", 0.3934, 0.0208, 0.6848]]}}, "notes_on_the_results": {"notes": ["The states at the Fermi level are averaged over about 0.1 eV. Its bands overlap so little that this average may be what gives it most of them, so they and the Sommerfeld coefficient are only rough.", "Through its 6 O, Ba shares corners with 6 Pd and 6 As. Through its 6 O, Pd shares edges with 3 As, and corners with 6 Ba. Through its 6 O, As shares edges with 3 Pd, and corners with 6 Ba.", "The formation energy is relative to bcc Ba, fcc Pd (ferromagnetic in r²SCAN, unlike the real metal; the moments lower that metal by about 10 meV per Pd atom), black As (not its usual form) and O₂ molecules.", "The magnetic order is undecided, since the lowest states are too close to rank with confidence.", "The Pd ions lie on a symmetry axis and, by a rough count from the net moment, may have their d level partly filled. Uniform strains that split it led to no clearly lower state, but no run started from a Jahn–Teller distortion that alternates from ion to ion. So r²SCAN could have missed a gap that needs such a distortion, or an order of the orbitals or charges.", "It has no gap, as the valence and conduction bands overlap, by at least 0.10 eV."]}, "run_times": {"relaxation_and_ground_state": ["The learned potential PET-MAD, first guess at the structure, which DFT may not use (9 atoms): 9 s on 4 vCPUs (Intel Xeon).", "r²SCAN single point, 8 runs (9 atoms): from 11 s (81 k-points, spin-polarised) to 22 s (180 k-points, spin-polarised, light settings) on 4 vCPUs (AMD EPYC), summing to 2.1 min.", "r²SCAN single point, 7 runs (spin-polarised): from 9 s (18 atoms, 147 k-points, light settings) to 34 s (36 atoms, 72 k-points, light settings) on 16 vCPUs (AMD EPYC), summing to 2.4 min.", "r²SCAN relaxation, 3 runs (9 atoms, spin-polarised): from 15 s (448 k-points, 5 steps) to 32 s (700 k-points, 2 steps) on 16 vCPUs (AMD EPYC), summing to 77 s.", "r²SCAN single point with band energies, 5 runs (9 atoms, 10×10×10 k-mesh, spin-polarised): from 16 s (bands at 12 k-points) to 26 s (bands at 704 k-points) on 16 vCPUs (AMD EPYC), summing to 1.7 min.", "Together these used 95 vCPU-minutes."]}}